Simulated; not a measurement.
{"material": "amorphous Zn₀.₉Al₀.₁O₁.₀₅ on 4H-SiC", "family": "amorphous insulators on GaN and silicon carbide", "design": {"channel": "4H-SiC", "host": "Zn", "guest": "Al", "share": 0.1, "nitrogen": 0}, "what": "one periodic stack of amorphous Zn₀.₉Al₀.₁O₁.₀₅ and 4H-SiC(0001), with two interfaces", "formula": "Al6Zn57C120H24O78Si120", "method": "Quenched from the melt with the learned potential PET-MAD, and partly relaxed in r²SCAN with the channel's inner planes held. The barriers use this stack's line-up, HSE06 edges for the channel, and dielectric-dependent PBE0 edges for the vibrating glass. The channel is two mirrored halves, whose backs are capped with hydrogen and face each other across a gap.", "check_against_measurements": {"summary": "Barriers for holes were compared with 18 photoemission values from three groups, mostly of simple oxides on GaN. A change of insulator within one group's values was 0.63 eV off, against 1.03 eV for predicting no change, but among the metal oxides alone it was hardly better than predicting no change. Barriers for electrons failed the same check (1.6 eV off, no better than no change), and oxynitrides, the interface's own dipole and the other properties are unchecked.", "properties": {"barrier for holes": {"bar": "missed, with an error in a change of 0.63 eV, where 0.5 was allowed and predicting no change gives 1.03", "least_change_taken_as_resolved": "0.65 eV"}}, "failed": {"barrier for electrons": "an error in a change of 1.63 eV, against a bar of 0.50 and 1.60 for predicting no change"}}, "known_limit": "Against 12 measured cases on GaN and SiC, ten of this method's conduction edges were within about 0.8 eV, as often high as low. MgO's was about 3 eV too low, and that of an oxide of Al and Ti 1.5 eV too high. So a change in the barrier for electrons between insulators was no better than predicting none.", "caveats": ["By our own rule, a cell is partly crystallised if its cations' strongest Bragg peak is over half a perfect crystal's. Glassy ones have 0.15 to 0.4 of it, and some lie between.", "The hybrid's gaps of these glasses can miss those of real films by about 2 eV either way. Silica's is 9.9 eV against a measured 8.9 (Afanas'ev and Stesmans, 2000), and MgO's barriers on GaN are 2.3 eV for holes and 0.1 for electrons, against a measured 1.2 and 2.8 (Supardan and colleagues, 2019)."], "quench_ps": 14.4, "partly_crystallised": false, "strongest_bragg_peak_of_the_cations": 0.384, "barriers_ev": {"electrons": -1.885, "holes": 2.09}, "r2scan_gap_at_one_k_point_ev": 1.163, "largest_force_left_ev_angstrom": 0.11, "structure_from_learned_potential": {"lattice_angstrom": [[9.228, 5.328, 0.0], [-9.228, 5.328, 0.0], [0.0, 0.0, 47.412]], "sites_fractional": [["Si", 0.0065, 0.5089, 0.5785], ["Si", 0.1704, 0.8364, 0.5786], ["Si", 0.0053, 0.0088, 0.5779], ["Si", 0.1714, 0.3401, 0.5779], ["Si", 0.3356, 0.6734, 0.5779], ["Si", 0.3371, 0.1723, 0.5778], ["Si", 0.5052, 0.506, 0.5777], ["Si", 0.6734, 0.8416, 0.5779], ["Si", 0.5039, 0.0052, 0.5786], ["Si", 0.6712, 0.3385, 0.5785], ["Si", 0.8387, 0.673, 0.5779], ["Si", 0.8387, 0.1743, 0.5793], ["C", 0.1701, 0.6722, 0.5642], ["C", 0.3361, 0.0036, 0.5653], ["C", 0.1712, 0.1732, 0.5644], ["C", 0.3378, 0.5067, 0.5648], ["C", 0.5041, 0.8384, 0.5651], ["C", 0.5045, 0.3382, 0.5647], ["C", 0.6719, 0.6731, 0.5648], ["C", 0.8384, 0.0079, 0.5648], ["C", 0.6707, 0.1714, 0.5654], ["C", 0.8376, 0.5051, 0.5651], ["C", 0.0051, 0.8399, 0.5651], ["C", 0.0037, 0.3401, 0.5653], ["Si", 0.167, 0.6675, 0.5248], ["Si", 0.3336, 0.0003, 0.5252], ["Si", 0.1673, 0.1677, 0.5249], ["Si", 0.3339, 0.5011, 0.525], ["Si", 0.5006, 0.8341, 0.5251], ["Si", 0.5008, 0.334, 0.525], ["Si", 0.6675, 0.6677, 0.525], ["Si", 0.8341, 0.0016, 0.5251], ["Si", 0.6674, 0.1674, 0.5254], ["Si", 0.8339, 0.5006, 0.5252], ["Si", 0.0009, 0.8344, 0.5252], ["Si", 0.0003, 0.3343, 0.5253], ["C", 0.1667, 0.5, 0.5117], ["C", 0.3333, 0.8333, 0.5117], ["C", 0.1667, 1.0, 0.5117], ["C", 0.3333, 0.3333, 0.5117], ["C", 0.5, 0.6667, 0.5117], ["C", 0.5, 0.1667, 0.5117], ["C", 0.6667, 0.5, 0.5117], ["C", 0.8333, 0.8333, 0.5117], ["C", 0.6667, 1.0, 0.5117], ["C", 0.8333, 0.3333, 0.5117], ["C", 0.0, 0.6667, 0.5117], ["C", 0.0, 0.1667, 0.5117], ["Si", 0.1667, 0.5, 0.4718], ["Si", 0.3333, 0.8333, 0.4718], ["Si", 0.1667, 1.0, 0.4718], ["Si", 0.3333, 0.3333, 0.4718], ["Si", 0.5, 0.6667, 0.4718], ["Si", 0.5, 0.1667, 0.4718], ["Si", 0.6667, 0.5, 0.4718], ["Si", 0.8333, 0.8333, 0.4718], ["Si", 0.6667, 1.0, 0.4718], ["Si", 0.8333, 0.3333, 0.4718], ["Si", 0.0, 0.6667, 0.4718], ["Si", 0.0, 0.1667, 0.4718], ["C", 0.1667, 0.6667, 0.4585], ["C", 0.3333, 0.0, 0.4585], ["C", 0.1667, 0.1667, 0.4585], ["C", 0.3333, 0.5, 0.4585], ["C", 0.5, 0.8333, 0.4585], ["C", 0.5, 0.3333, 0.4585], ["C", 0.6667, 0.6667, 0.4585], ["C", 0.8333, 0.0, 0.4585], ["C", 0.6667, 0.1667, 0.4585], ["C", 0.8333, 0.5, 0.4585], ["C", 0.0, 0.8333, 0.4585], ["C", 0.0, 0.3333, 0.4585], ["Si", 0.1667, 0.6667, 0.4187], ["Si", 0.3333, 0.0, 0.4187], ["Si", 0.1667, 0.1667, 0.4187], ["Si", 0.3333, 0.5, 0.4187], ["Si", 0.5, 0.8333, 0.4187], ["Si", 0.5, 0.3333, 0.4187], ["Si", 0.6667, 0.6667, 0.4187], ["Si", 0.8333, 0.0, 0.4187], ["Si", 0.6667, 0.1667, 0.4187], ["Si", 0.8333, 0.5, 0.4187], ["Si", 0.0, 0.8333, 0.4187], ["Si", 0.0, 0.3333, 0.4187], ["C", 1.0, 0.5, 0.4055], ["C", 0.1667, 0.8333, 0.4055], ["C", 0.0, 0.0, 0.4055], ["C", 0.1667, 0.3333, 0.4055], ["C", 0.3333, 0.6667, 0.4055], ["C", 0.3333, 0.1667, 0.4055], ["C", 0.5, 0.5, 0.4055], ["C", 0.6667, 0.8333, 0.4055], ["C", 0.5, 1.0, 0.4055], ["C", 0.6667, 0.3333, 0.4055], ["C", 0.8333, 0.6667, 0.4055], ["C", 0.8333, 0.1667, 0.4055], ["Si", 1.0, 0.5, 0.3656], ["Si", 0.1667, 0.8333, 0.3656], ["Si", 0.0, 0.0, 0.3656], ["Si", 0.1667, 0.3333, 0.3656], ["Si", 0.3333, 0.6667, 0.3656], ["Si", 0.3333, 0.1667, 0.3656], ["Si", 0.5, 0.5, 0.3656], ["Si", 0.6667, 0.8333, 0.3656], ["Si", 0.5, 1.0, 0.3656], ["Si", 0.6667, 0.3333, 0.3656], ["Si", 0.8333, 0.6667, 0.3656], ["Si", 0.8333, 0.1667, 0.3656], ["C", 0.1667, 0.6667, 0.3523], ["C", 0.3333, 0.0, 0.3523], ["C", 0.1667, 0.1667, 0.3523], ["C", 0.3333, 0.5, 0.3523], ["C", 0.5, 0.8333, 0.3523], ["C", 0.5, 0.3333, 0.3523], ["C", 0.6667, 0.6667, 0.3523], ["C", 0.8333, 0.0, 0.3523], ["C", 0.6667, 0.1667, 0.3523], ["C", 0.8333, 0.5, 0.3523], ["C", 0.0, 0.8333, 0.3523], ["C", 0.0, 0.3333, 0.3523], ["H", 0.1667, 0.6667, 0.3297], ["H", 0.3333, 0.0, 0.3297], ["H", 0.1667, 0.1667, 0.3297], ["H", 0.3333, 0.5, 0.3297], ["H", 0.5, 0.8333, 0.3297], ["H", 0.5, 0.3333, 0.3297], ["H", 0.6667, 0.6667, 0.3297], ["H", 0.8333, 0.0, 0.3297], ["H", 0.6667, 0.1667, 0.3297], ["H", 0.8333, 0.5, 0.3297], ["H", 0.0, 0.8333, 0.3297], ["H", 0.0, 0.3333, 0.3297], ["Si", 0.0007, 0.5022, 0.9994], ["Si", 0.1649, 0.8368, 0.0], ["Si", 0.999, 0.9999, 0.0012], ["Si", 0.1641, 0.3375, 0.9996], ["Si", 0.3333, 0.6716, 0.9983], ["Si", 0.329, 0.1698, 0.0003], ["Si", 0.5002, 0.5032, 0.9979], ["Si", 0.6658, 0.8364, 0.0005], ["Si", 0.4987, 0.004, 0.0], ["Si", 0.6686, 0.3371, 0.9987], ["Si", 0.833, 0.666, 0.0007], ["Si", 0.8323, 0.1658, 0.9992], ["C", 0.167, 0.6697, 0.0127], ["C", 0.3319, 0.0034, 0.0132], ["C", 0.1644, 0.1699, 0.0135], ["C", 0.3333, 0.504, 0.0119], ["C", 0.4989, 0.8363, 0.0129], ["C", 0.4999, 0.3357, 0.0122], ["C", 0.6661, 0.6687, 0.013], ["C", 0.8325, 0.0009, 0.0135], ["C", 0.6668, 0.1692, 0.0126], ["C", 0.8336, 0.5001, 0.0132], ["C", 0.9989, 0.8339, 0.014], ["C", 0.9973, 0.3344, 0.0131], ["Si", 0.1668, 0.667, 0.0527], ["Si", 0.3332, 0.0006, 0.053], ["Si", 0.1665, 0.1675, 0.0531], ["Si", 0.3335, 0.501, 0.0523], ["Si", 0.4995, 0.8335, 0.0528], ["Si", 0.5002, 0.334, 0.0524], ["Si", 0.6663, 0.6668, 0.0528], ["Si", 0.8331, 0.0002, 0.0532], ["Si", 0.6669, 0.1674, 0.0526], ["Si", 0.8332, 0.4995, 0.0529], ["Si", 0.9998, 0.8332, 0.0534], ["Si", 0.9994, 0.3335, 0.0528], ["C", 0.1667, 0.5, 0.0663], ["C", 0.3333, 0.8333, 0.0663], ["C", 0.1667, 1.0, 0.0663], ["C", 0.3333, 0.3333, 0.0663], ["C", 0.5, 0.6667, 0.0663], ["C", 0.5, 0.1667, 0.0663], ["C", 0.6667, 0.5, 0.0663], ["C", 0.8333, 0.8333, 0.0663], ["C", 0.6667, 1.0, 0.0663], ["C", 0.8333, 0.3333, 0.0663], ["C", 0.0, 0.6667, 0.0663], ["C", 0.0, 0.1667, 0.0663], ["Si", 0.1667, 0.5, 0.1062], ["Si", 0.3333, 0.8333, 0.1062], ["Si", 0.1667, 1.0, 0.1062], ["Si", 0.3333, 0.3333, 0.1062], ["Si", 0.5, 0.6667, 0.1062], ["Si", 0.5, 0.1667, 0.1062], ["Si", 0.6667, 0.5, 0.1062], ["Si", 0.8333, 0.8333, 0.1062], ["Si", 0.6667, 1.0, 0.1062], ["Si", 0.8333, 0.3333, 0.1062], ["Si", 0.0, 0.6667, 0.1062], ["Si", 0.0, 0.1667, 0.1062], ["C", 0.1667, 0.6667, 0.1195], ["C", 0.3333, 0.0, 0.1195], ["C", 0.1667, 0.1667, 0.1195], ["C", 0.3333, 0.5, 0.1195], ["C", 0.5, 0.8333, 0.1195], ["C", 0.5, 0.3333, 0.1195], ["C", 0.6667, 0.6667, 0.1195], ["C", 0.8333, 0.0, 0.1195], ["C", 0.6667, 0.1667, 0.1195], ["C", 0.8333, 0.5, 0.1195], ["C", 0.0, 0.8333, 0.1195], ["C", 0.0, 0.3333, 0.1195], ["Si", 0.1667, 0.6667, 0.1593], ["Si", 0.3333, 0.0, 0.1593], ["Si", 0.1667, 0.1667, 0.1593], ["Si", 0.3333, 0.5, 0.1593], ["Si", 0.5, 0.8333, 0.1593], ["Si", 0.5, 0.3333, 0.1593], ["Si", 0.6667, 0.6667, 0.1593], ["Si", 0.8333, 0.0, 0.1593], ["Si", 0.6667, 0.1667, 0.1593], ["Si", 0.8333, 0.5, 0.1593], ["Si", 0.0, 0.8333, 0.1593], ["Si", 0.0, 0.3333, 0.1593], ["C", 1.0, 0.5, 0.1725], ["C", 0.1667, 0.8333, 0.1725], ["C", 0.0, 0.0, 0.1725], ["C", 0.1667, 0.3333, 0.1725], ["C", 0.3333, 0.6667, 0.1725], ["C", 0.3333, 0.1667, 0.1725], ["C", 0.5, 0.5, 0.1725], ["C", 0.6667, 0.8333, 0.1725], ["C", 0.5, 1.0, 0.1725], ["C", 0.6667, 0.3333, 0.1725], ["C", 0.8333, 0.6667, 0.1725], ["C", 0.8333, 0.1667, 0.1725], ["Si", 1.0, 0.5, 0.2124], ["Si", 0.1667, 0.8333, 0.2124], ["Si", 0.0, 0.0, 0.2124], ["Si", 0.1667, 0.3333, 0.2124], ["Si", 0.3333, 0.6667, 0.2124], ["Si", 0.3333, 0.1667, 0.2124], ["Si", 0.5, 0.5, 0.2124], ["Si", 0.6667, 0.8333, 0.2124], ["Si", 0.5, 1.0, 0.2124], ["Si", 0.6667, 0.3333, 0.2124], ["Si", 0.8333, 0.6667, 0.2124], ["Si", 0.8333, 0.1667, 0.2124], ["C", 0.1667, 0.6667, 0.2257], ["C", 0.3333, 0.0, 0.2257], ["C", 0.1667, 0.1667, 0.2257], ["C", 0.3333, 0.5, 0.2257], ["C", 0.5, 0.8333, 0.2257], ["C", 0.5, 0.3333, 0.2257], ["C", 0.6667, 0.6667, 0.2257], ["C", 0.8333, 0.0, 0.2257], ["C", 0.6667, 0.1667, 0.2257], ["C", 0.8333, 0.5, 0.2257], ["C", 0.0, 0.8333, 0.2257], ["C", 0.0, 0.3333, 0.2257], ["H", 0.1667, 0.6667, 0.2483], ["H", 0.3333, 0.0, 0.2483], ["H", 0.1667, 0.1667, 0.2483], ["H", 0.3333, 0.5, 0.2483], ["H", 0.5, 0.8333, 0.2483], ["H", 0.5, 0.3333, 0.2483], ["H", 0.6667, 0.6667, 0.2483], ["H", 0.8333, 0.0, 0.2483], ["H", 0.6667, 0.1667, 0.2483], ["H", 0.8333, 0.5, 0.2483], ["H", 0.0, 0.8333, 0.2483], ["H", 0.0, 0.3333, 0.2483], ["O", 0.608, 0.303, 0.7723], ["Al", 0.2619, 0.3254, 0.8324], ["Zn", 0.716, 0.2061, 0.774], ["O", 0.3175, 0.1686, 0.9655], ["Zn", 0.577, 0.8775, 0.7977], ["O", 0.0024, 0.9958, 0.9665], ["Zn", 0.7299, 0.4052, 0.926], ["O", 0.683, 0.0289, 0.6621], ["O", 0.8205, 0.8165, 0.9236], ["Zn", 0.009, 0.4339, 0.8204], ["O", 0.0101, 0.5039, 0.9648], ["Zn", 0.8321, 0.8196, 0.7798], ["O", 0.8594, 0.3749, 0.6625], ["O", 0.5069, 0.1957, 0.6611], ["O", 0.9031, 0.6813, 0.7687], ["O", 0.6762, 0.3441, 0.6133], ["Al", 0.4025, 0.9211, 0.7361], ["O", 0.0899, 0.7262, 0.9111], ["O", 0.0196, 0.1553, 0.9187], ["Zn", 0.9531, 0.5447, 0.7765], ["O", 0.3309, 0.0168, 0.8792], ["Zn", 0.3805, 0.9611, 0.8445], ["Zn", 0.5114, 0.3256, 0.802], ["O", 0.3359, 0.6912, 0.9634], ["O", 0.0341, 0.1888, 0.6634], ["Zn", 0.2248, 0.5849, 0.7315], ["Zn", 0.968, 0.1647, 0.7917], ["Zn", 0.7207, 0.4138, 0.8574], ["Zn", 0.7399, 0.5846, 0.7381], ["Zn", 0.7048, 0.1009, 0.8357], ["O", 0.2444, 0.2396, 0.713], ["O", 0.4941, 0.0079, 0.9653], ["Zn", 0.1318, 0.8767, 0.8841], ["Zn", 0.3617, 0.1802, 0.6888], ["O", 0.874, 0.8611, 0.6606], ["Zn", 0.1856, 0.8554, 0.6869], ["O", 0.6232, 0.4715, 0.8304], ["Zn", 0.5295, 0.8648, 0.637], ["Zn", 0.1621, 0.6785, 0.946], ["O", 0.3388, 0.1747, 0.6122], ["O", 0.0112, 0.0181, 0.6125], ["Zn", 0.5364, 0.0863, 0.895], ["O", 0.9773, 0.8986, 0.8694], ["O", 0.1749, 0.3448, 0.6123], ["O", 0.6519, 0.2031, 0.8619], ["O", 0.321, 0.8245, 0.6603], ["Zn", 0.5282, 0.7165, 0.7383], ["O", 0.8464, 0.6793, 0.6126], ["O", 0.7113, 0.7479, 0.7469], ["Zn", 0.1893, 0.1916, 0.636], ["Zn", 0.1243, 0.0838, 0.7392], ["Al", 0.5839, 0.615, 0.8326], ["O", 0.1782, 0.5196, 0.6575], ["Zn", 0.8326, 0.5128, 0.6366], ["Zn", 0.5211, 0.52, 0.684], ["O", 0.9863, 0.9863, 0.8046], ["Zn", 0.3686, 0.2187, 0.8864], ["Zn", 0.0605, 0.7949, 0.7423], ["Zn", 0.8578, 0.9173, 0.8383], ["O", 0.0182, 0.526, 0.6133], ["Zn", 0.8599, 0.252, 0.8788], ["O", 0.8867, 0.5823, 0.7122], ["Zn", 0.1908, 0.371, 0.6854], ["O", 0.3546, 0.3622, 0.6612], ["O", 0.441, 0.8959, 0.7721], ["O", 0.3257, 0.6792, 0.6125], ["O", 0.6637, 0.8432, 0.9654], ["Al", 0.9639, 0.5063, 0.6885], ["O", 0.5549, 0.4356, 0.722], ["O", 0.0031, 0.1566, 0.7525], ["O", 0.8887, 0.3611, 0.9125], ["Zn", 0.2574, 0.8216, 0.7911], ["O", 0.6446, 0.715, 0.8645], ["O", 0.518, 0.9017, 0.8385], ["Zn", 0.6829, 0.2007, 0.6457], ["O", 0.7495, 0.0781, 0.7978], ["O", 0.52, 0.2478, 0.9114], ["O", 0.833, 0.6594, 0.9665], ["O", 0.6667, 0.3332, 0.964], ["O", 0.7311, 0.2, 0.7302], ["O", 0.6831, 0.8527, 0.6124], ["O", 0.2284, 0.9279, 0.8203], ["Zn", 0.9868, 0.8176, 0.9449], ["Zn", 0.0082, 0.3466, 0.6381], ["Zn", 0.1625, 0.1782, 0.9466], ["O", 0.0364, 0.6678, 0.6645], ["O", 0.6809, 0.7728, 0.8102], ["Zn", 0.8475, 0.0016, 0.9417], ["O", 0.2352, 0.2492, 0.8664], ["O", 0.1546, 0.3354, 0.9652], ["O", 0.835, 0.1556, 0.9647], ["O", 0.4202, 0.0757, 0.7195], ["O", 0.1562, 0.8376, 0.9655], ["O", 0.5039, 0.0055, 0.6131], ["O", 0.1485, 0.6184, 0.7981], ["Al", 0.1775, 0.6714, 0.6377], ["Zn", 0.4054, 0.7338, 0.6841], ["Zn", 0.3609, 0.0234, 0.6383], ["O", 0.114, 0.3274, 0.8161], ["O", 0.1821, 0.9793, 0.7659], ["Zn", 0.9723, 0.5503, 0.8913], ["O", 0.9229, 0.3601, 0.7797], ["Zn", 0.8629, 0.7074, 0.6849], ["O", 0.3936, 0.5137, 0.8267], ["Zn", 0.0314, 0.104, 0.881], ["Zn", 0.4821, 0.1688, 0.9494], ["O", 0.6924, 0.5497, 0.662], ["Zn", 0.5837, 0.8478, 0.8739], ["Zn", 0.6634, 0.0605, 0.7005], ["O", 0.0469, 0.9036, 0.7108], ["O", 0.196, 0.0183, 0.6617], ["O", 0.9289, 0.4426, 0.8551], ["Zn", 0.0201, 0.8602, 0.6337], ["Zn", 0.8018, 0.7266, 0.8879], ["Zn", 0.2742, 0.5336, 0.7966], ["O", 0.3465, 0.5511, 0.7595], ["Zn", 0.349, 0.5209, 0.6355], ["Zn", 0.0316, 0.0294, 0.6834], ["Zn", 0.3678, 0.4099, 0.7354], ["Zn", 0.5752, 0.2653, 0.7314], ["Zn", 0.847, 0.0255, 0.6405], ["O", 0.3763, 0.5635, 0.7065], ["O", 0.0548, 0.4399, 0.7114], ["O", 0.51, 0.5101, 0.6121], ["Zn", 0.5049, 0.855, 0.9448], ["O", 0.509, 0.5127, 0.9639], ["O", 0.5166, 0.6898, 0.6572], ["O", 0.5145, 0.8692, 0.7169], ["O", 0.5565, 0.9273, 0.9068], ["O", 0.2242, 0.7703, 0.7281], ["Zn", 0.9407, 0.2789, 0.7367], ["O", 0.3028, 0.2191, 0.809], ["O", 0.8457, 0.1827, 0.614], ["O", 0.8524, 0.0826, 0.8601], ["Al", 0.1736, 0.0321, 0.8007], ["Zn", 0.9853, 0.3253, 0.9439], ["Zn", 0.67, 0.6691, 0.9476], ["O", 0.7729, 0.5326, 0.8925], ["Zn", 0.5134, 0.3522, 0.637], ["Zn", 0.6855, 0.6965, 0.6365], ["O", 0.1683, 0.8253, 0.6138]]}, "structure_after_r2scan": {"lattice_angstrom": [[9.228, 5.328, 0.0], [-9.228, 5.328, 0.0], [0.0, 0.0, 47.412]], "sites_fractional": [["Si", 0.005, 0.5037, 0.5781], ["Si", 0.1691, 0.8327, 0.5779], ["Si", 0.0027, 0.0025, 0.5779], ["Si", 0.1686, 0.3357, 0.5779], ["Si", 0.3327, 0.6685, 0.5783], ["Si", 0.3358, 0.1685, 0.5772], ["Si", 0.5043, 0.5016, 0.5775], ["Si", 0.6704, 0.8357, 0.5782], ["Si", 0.5024, 0.0009, 0.5786], ["Si", 0.6709, 0.3348, 0.5784], ["Si", 0.8361, 0.6681, 0.5779], ["Si", 0.8356, 0.1676, 0.5791], ["C", 0.1688, 0.6683, 0.5642], ["C", 0.3352, 0.0004, 0.5651], ["C", 0.1688, 0.1692, 0.5647], ["C", 0.3359, 0.5025, 0.5653], ["C", 0.5017, 0.8338, 0.5655], ["C", 0.5037, 0.3346, 0.5647], ["C", 0.6699, 0.6689, 0.5648], ["C", 0.8358, 0.0021, 0.565], ["C", 0.669, 0.1673, 0.5655], ["C", 0.8367, 0.5014, 0.5651], ["C", 0.0031, 0.8352, 0.5651], ["C", 0.0015, 0.3349, 0.5653], ["Si", 0.167, 0.6669, 0.5247], ["Si", 0.3335, 0.9997, 0.5251], ["Si", 0.1668, 0.1671, 0.5249], ["Si", 0.3337, 0.5005, 0.5251], ["Si", 0.5001, 0.8332, 0.5253], ["Si", 0.5008, 0.3335, 0.5249], ["Si", 0.6673, 0.6671, 0.525], ["Si", 0.8336, 0.0005, 0.5251], ["Si", 0.667, 0.1666, 0.5253], ["Si", 0.8338, 0.5, 0.5251], ["Si", 0.0005, 0.8336, 0.5251], ["Si", 0.9999, 0.3334, 0.5252], ["C", 0.1667, 0.5, 0.5117], ["C", 0.3333, 0.8333, 0.5117], ["C", 0.1667, 1.0, 0.5117], ["C", 0.3333, 0.3333, 0.5117], ["C", 0.5, 0.6667, 0.5117], ["C", 0.5, 0.1667, 0.5117], ["C", 0.6667, 0.5, 0.5117], ["C", 0.8333, 0.8333, 0.5117], ["C", 0.6667, 1.0, 0.5117], ["C", 0.8333, 0.3333, 0.5117], ["C", 0.0, 0.6667, 0.5117], ["C", 0.0, 0.1667, 0.5117], ["Si", 0.1667, 0.5, 0.4718], ["Si", 0.3333, 0.8333, 0.4718], ["Si", 0.1667, 1.0, 0.4718], ["Si", 0.3333, 0.3333, 0.4718], ["Si", 0.5, 0.6667, 0.4718], ["Si", 0.5, 0.1667, 0.4718], ["Si", 0.6667, 0.5, 0.4718], ["Si", 0.8333, 0.8333, 0.4718], ["Si", 0.6667, 1.0, 0.4718], ["Si", 0.8333, 0.3333, 0.4718], ["Si", 0.0, 0.6667, 0.4718], ["Si", 0.0, 0.1667, 0.4718], ["C", 0.1667, 0.6667, 0.4585], ["C", 0.3333, 0.0, 0.4585], ["C", 0.1667, 0.1667, 0.4585], ["C", 0.3333, 0.5, 0.4585], ["C", 0.5, 0.8333, 0.4585], ["C", 0.5, 0.3333, 0.4585], ["C", 0.6667, 0.6667, 0.4585], ["C", 0.8333, 0.0, 0.4585], ["C", 0.6667, 0.1667, 0.4585], ["C", 0.8333, 0.5, 0.4585], ["C", 0.0, 0.8333, 0.4585], ["C", 0.0, 0.3333, 0.4585], ["Si", 0.1667, 0.6667, 0.4187], ["Si", 0.3333, 0.0, 0.4187], ["Si", 0.1667, 0.1667, 0.4187], ["Si", 0.3333, 0.5, 0.4187], ["Si", 0.5, 0.8333, 0.4187], ["Si", 0.5, 0.3333, 0.4187], ["Si", 0.6667, 0.6667, 0.4187], ["Si", 0.8333, 0.0, 0.4187], ["Si", 0.6667, 0.1667, 0.4187], ["Si", 0.8333, 0.5, 0.4187], ["Si", 0.0, 0.8333, 0.4187], ["Si", 0.0, 0.3333, 0.4187], ["C", 1.0, 0.5, 0.4055], ["C", 0.1667, 0.8333, 0.4055], ["C", 0.0, 0.0, 0.4055], ["C", 0.1667, 0.3333, 0.4055], ["C", 0.3333, 0.6667, 0.4055], ["C", 0.3333, 0.1667, 0.4055], ["C", 0.5, 0.5, 0.4055], ["C", 0.6667, 0.8333, 0.4055], ["C", 0.5, 1.0, 0.4055], ["C", 0.6667, 0.3333, 0.4055], ["C", 0.8333, 0.6667, 0.4055], ["C", 0.8333, 0.1667, 0.4055], ["Si", 1.0, 0.5, 0.3656], ["Si", 0.1667, 0.8333, 0.3656], ["Si", 0.0, 0.0, 0.3656], ["Si", 0.1667, 0.3333, 0.3656], ["Si", 0.3333, 0.6667, 0.3656], ["Si", 0.3333, 0.1667, 0.3656], ["Si", 0.5, 0.5, 0.3656], ["Si", 0.6667, 0.8333, 0.3656], ["Si", 0.5, 1.0, 0.3656], ["Si", 0.6667, 0.3333, 0.3656], ["Si", 0.8333, 0.6667, 0.3656], ["Si", 0.8333, 0.1667, 0.3656], ["C", 0.1667, 0.6667, 0.3523], ["C", 0.3333, 0.0, 0.3523], ["C", 0.1667, 0.1667, 0.3523], ["C", 0.3333, 0.5, 0.3523], ["C", 0.5, 0.8333, 0.3523], ["C", 0.5, 0.3333, 0.3523], ["C", 0.6667, 0.6667, 0.3523], ["C", 0.8333, 0.0, 0.3523], ["C", 0.6667, 0.1667, 0.3523], ["C", 0.8333, 0.5, 0.3523], ["C", 0.0, 0.8333, 0.3523], ["C", 0.0, 0.3333, 0.3523], ["H", 0.1667, 0.6667, 0.3297], ["H", 0.3333, 0.0, 0.3297], ["H", 0.1667, 0.1667, 0.3297], ["H", 0.3333, 0.5, 0.3297], ["H", 0.5, 0.8333, 0.3297], ["H", 0.5, 0.3333, 0.3297], ["H", 0.6667, 0.6667, 0.3297], ["H", 0.8333, 0.0, 0.3297], ["H", 0.6667, 0.1667, 0.3297], ["H", 0.8333, 0.5, 0.3297], ["H", 0.0, 0.8333, 0.3297], ["H", 0.0, 0.3333, 0.3297], ["Si", 0.9969, 0.4973, 0.9997], ["Si", 0.162, 0.8314, 0.9993], ["Si", 0.9961, 0.9962, 0.0017], ["Si", 0.1623, 0.333, 0.9997], ["Si", 0.3307, 0.6658, 0.999], ["Si", 0.3268, 0.1654, 0.9999], ["Si", 0.4969, 0.4984, 0.9982], ["Si", 0.665, 0.8316, 0.0009], ["Si", 0.4968, 0.9979, 0.9998], ["Si", 0.6654, 0.3318, 0.9987], ["Si", 0.8296, 0.6606, 0.0014], ["Si", 0.8289, 0.1605, 0.9998], ["C", 0.1644, 0.6656, 0.0125], ["C", 0.3296, 0.9987, 0.0125], ["C", 0.1627, 0.166, 0.0134], ["C", 0.3306, 0.4991, 0.0122], ["C", 0.4975, 0.8316, 0.0129], ["C", 0.4974, 0.3314, 0.012], ["C", 0.6634, 0.664, 0.0133], ["C", 0.8304, 0.9969, 0.014], ["C", 0.6639, 0.1646, 0.0126], ["C", 0.8306, 0.4953, 0.0133], ["C", 0.9973, 0.8302, 0.0138], ["C", 0.9955, 0.3304, 0.013], ["Si", 0.1663, 0.6665, 0.0527], ["Si", 0.3326, 0.9997, 0.0527], ["Si", 0.1663, 0.1669, 0.0532], ["Si", 0.333, 0.5, 0.0525], ["Si", 0.4994, 0.8329, 0.0529], ["Si", 0.4997, 0.3331, 0.0524], ["Si", 0.6657, 0.666, 0.053], ["Si", 0.8327, 0.9995, 0.0534], ["Si", 0.6663, 0.1666, 0.0527], ["Si", 0.8326, 0.4984, 0.053], ["Si", 0.9997, 0.8326, 0.0533], ["Si", 0.999, 0.3328, 0.0528], ["C", 0.1667, 0.5, 0.0663], ["C", 0.3333, 0.8333, 0.0663], ["C", 0.1667, 1.0, 0.0663], ["C", 0.3333, 0.3333, 0.0663], ["C", 0.5, 0.6667, 0.0663], ["C", 0.5, 0.1667, 0.0663], ["C", 0.6667, 0.5, 0.0663], ["C", 0.8333, 0.8333, 0.0663], ["C", 0.6667, 1.0, 0.0663], ["C", 0.8333, 0.3333, 0.0663], ["C", 0.0, 0.6667, 0.0663], ["C", 0.0, 0.1667, 0.0663], ["Si", 0.1667, 0.5, 0.1062], ["Si", 0.3333, 0.8333, 0.1062], ["Si", 0.1667, 1.0, 0.1062], ["Si", 0.3333, 0.3333, 0.1062], ["Si", 0.5, 0.6667, 0.1062], ["Si", 0.5, 0.1667, 0.1062], ["Si", 0.6667, 0.5, 0.1062], ["Si", 0.8333, 0.8333, 0.1062], ["Si", 0.6667, 1.0, 0.1062], ["Si", 0.8333, 0.3333, 0.1062], ["Si", 0.0, 0.6667, 0.1062], ["Si", 0.0, 0.1667, 0.1062], ["C", 0.1667, 0.6667, 0.1195], ["C", 0.3333, 0.0, 0.1195], ["C", 0.1667, 0.1667, 0.1195], ["C", 0.3333, 0.5, 0.1195], ["C", 0.5, 0.8333, 0.1195], ["C", 0.5, 0.3333, 0.1195], ["C", 0.6667, 0.6667, 0.1195], ["C", 0.8333, 0.0, 0.1195], ["C", 0.6667, 0.1667, 0.1195], ["C", 0.8333, 0.5, 0.1195], ["C", 0.0, 0.8333, 0.1195], ["C", 0.0, 0.3333, 0.1195], ["Si", 0.1667, 0.6667, 0.1593], ["Si", 0.3333, 0.0, 0.1593], ["Si", 0.1667, 0.1667, 0.1593], ["Si", 0.3333, 0.5, 0.1593], ["Si", 0.5, 0.8333, 0.1593], ["Si", 0.5, 0.3333, 0.1593], ["Si", 0.6667, 0.6667, 0.1593], ["Si", 0.8333, 0.0, 0.1593], ["Si", 0.6667, 0.1667, 0.1593], ["Si", 0.8333, 0.5, 0.1593], ["Si", 0.0, 0.8333, 0.1593], ["Si", 0.0, 0.3333, 0.1593], ["C", 1.0, 0.5, 0.1725], ["C", 0.1667, 0.8333, 0.1725], ["C", 0.0, 0.0, 0.1725], ["C", 0.1667, 0.3333, 0.1725], ["C", 0.3333, 0.6667, 0.1725], ["C", 0.3333, 0.1667, 0.1725], ["C", 0.5, 0.5, 0.1725], ["C", 0.6667, 0.8333, 0.1725], ["C", 0.5, 1.0, 0.1725], ["C", 0.6667, 0.3333, 0.1725], ["C", 0.8333, 0.6667, 0.1725], ["C", 0.8333, 0.1667, 0.1725], ["Si", 1.0, 0.5, 0.2124], ["Si", 0.1667, 0.8333, 0.2124], ["Si", 0.0, 0.0, 0.2124], ["Si", 0.1667, 0.3333, 0.2124], ["Si", 0.3333, 0.6667, 0.2124], ["Si", 0.3333, 0.1667, 0.2124], ["Si", 0.5, 0.5, 0.2124], ["Si", 0.6667, 0.8333, 0.2124], ["Si", 0.5, 1.0, 0.2124], ["Si", 0.6667, 0.3333, 0.2124], ["Si", 0.8333, 0.6667, 0.2124], ["Si", 0.8333, 0.1667, 0.2124], ["C", 0.1667, 0.6667, 0.2257], ["C", 0.3333, 0.0, 0.2257], ["C", 0.1667, 0.1667, 0.2257], ["C", 0.3333, 0.5, 0.2257], ["C", 0.5, 0.8333, 0.2257], ["C", 0.5, 0.3333, 0.2257], ["C", 0.6667, 0.6667, 0.2257], ["C", 0.8333, 0.0, 0.2257], ["C", 0.6667, 0.1667, 0.2257], ["C", 0.8333, 0.5, 0.2257], ["C", 0.0, 0.8333, 0.2257], ["C", 0.0, 0.3333, 0.2257], ["H", 0.1667, 0.6667, 0.2483], ["H", 0.3333, 0.0, 0.2483], ["H", 0.1667, 0.1667, 0.2483], ["H", 0.3333, 0.5, 0.2483], ["H", 0.5, 0.8333, 0.2483], ["H", 0.5, 0.3333, 0.2483], ["H", 0.6667, 0.6667, 0.2483], ["H", 0.8333, 0.0, 0.2483], ["H", 0.6667, 0.1667, 0.2483], ["H", 0.8333, 0.5, 0.2483], ["H", 0.0, 0.8333, 0.2483], ["H", 0.0, 0.3333, 0.2483], ["O", 0.5521, 0.1808, 0.7761], ["Al", 0.245, 0.2512, 0.8342], ["Zn", 0.6944, 0.1247, 0.7757], ["O", 0.3132, 0.1613, 0.9648], ["Zn", 0.57, 0.8085, 0.8001], ["O", 0.9953, 0.9905, 0.9668], ["Zn", 0.7316, 0.3673, 0.9258], ["O", 0.6727, 0.0071, 0.6623], ["O", 0.8146, 0.7924, 0.922], ["Zn", 0.9969, 0.3582, 0.8201], ["O", 0.0016, 0.4953, 0.965], ["Zn", 0.8062, 0.7323, 0.7788], ["O", 0.8603, 0.3555, 0.6617], ["O", 0.5025, 0.1838, 0.6601], ["O", 0.8903, 0.6124, 0.7671], ["O", 0.6768, 0.3397, 0.6133], ["Al", 0.3928, 0.8521, 0.7396], ["O", 0.1233, 0.6703, 0.9061], ["O", 0.0063, 0.125, 0.9175], ["Zn", 0.9485, 0.4858, 0.7777], ["O", 0.3387, 0.9694, 0.8762], ["Zn", 0.37, 0.8906, 0.8421], ["Zn", 0.496, 0.2478, 0.8062], ["O", 0.3318, 0.6794, 0.964], ["O", 0.0284, 0.1711, 0.6634], ["Zn", 0.2114, 0.5163, 0.7368], ["Zn", 0.9565, 0.0875, 0.7912], ["Zn", 0.726, 0.3593, 0.8582], ["Zn", 0.7386, 0.5189, 0.7331], ["Zn", 0.7013, 0.0452, 0.8362], ["O", 0.235, 0.1984, 0.7126], ["O", 0.4918, 0.9951, 0.965], ["Zn", 0.144, 0.8231, 0.8835], ["Zn", 0.3682, 0.197, 0.6847], ["O", 0.8672, 0.8479, 0.6613], ["Zn", 0.2349, 0.8957, 0.6895], ["O", 0.6148, 0.404, 0.8317], ["Zn", 0.517, 0.8496, 0.6376], ["Zn", 0.1594, 0.6636, 0.9458], ["O", 0.3368, 0.1702, 0.6118], ["O", 0.0077, 0.0059, 0.6127], ["Zn", 0.5342, 0.0372, 0.8949], ["O", 0.9881, 0.8478, 0.8715], ["O", 0.1703, 0.3403, 0.613], ["O", 0.6577, 0.1508, 0.8626], ["O", 0.3126, 0.8123, 0.6612], ["Zn", 0.5285, 0.6616, 0.7363], ["O", 0.8396, 0.6702, 0.6127], ["O", 0.7117, 0.6861, 0.7414], ["Zn", 0.1775, 0.174, 0.6348], ["Zn", 0.1153, 0.0369, 0.739], ["Al", 0.5748, 0.5482, 0.832], ["O", 0.1584, 0.5223, 0.6637], ["Zn", 0.8322, 0.5024, 0.6369], ["Zn", 0.5141, 0.5141, 0.681], ["O", 0.9662, 0.9056, 0.8056], ["Zn", 0.3673, 0.1659, 0.8855], ["Zn", 0.0467, 0.7386, 0.7396], ["Zn", 0.8605, 0.8531, 0.8406], ["O", 0.0195, 0.5155, 0.613], ["Zn", 0.8583, 0.1905, 0.882], ["O", 0.9109, 0.5591, 0.7104], ["Zn", 0.176, 0.3334, 0.6876], ["O", 0.3446, 0.3479, 0.66], ["O", 0.4477, 0.8408, 0.7745], ["O", 0.3173, 0.6667, 0.6134], ["O", 0.6669, 0.835, 0.9656], ["Al", 0.9896, 0.4873, 0.6854], ["O", 0.5468, 0.3586, 0.7243], ["O", 0.9891, 0.1047, 0.7515], ["O", 0.8814, 0.3165, 0.9129], ["Zn", 0.2457, 0.7394, 0.7884], ["O", 0.6718, 0.6816, 0.8596], ["O", 0.518, 0.8436, 0.84], ["Zn", 0.6799, 0.1851, 0.6476], ["O", 0.7465, 0.009, 0.7996], ["O", 0.5197, 0.2028, 0.9103], ["O", 0.8276, 0.6512, 0.9672], ["O", 0.6603, 0.3238, 0.9638], ["O", 0.7077, 0.1314, 0.7319], ["O", 0.6758, 0.8404, 0.613], ["O", 0.213, 0.8446, 0.8177], ["Zn", 0.977, 0.8156, 0.9476], ["Zn", 0.001, 0.3315, 0.6365], ["Zn", 0.154, 0.1679, 0.9465], ["O", 0.0142, 0.6549, 0.6592], ["O", 0.6395, 0.673, 0.8037], ["Zn", 0.835, 0.99, 0.9419], ["O", 0.2222, 0.1877, 0.869], ["O", 0.1525, 0.328, 0.9651], ["O", 0.8295, 0.1469, 0.9654], ["O", 0.3926, 0.9906, 0.7193], ["O", 0.149, 0.8256, 0.9641], ["O", 0.5001, 0.9967, 0.6133], ["O", 0.1401, 0.5377, 0.7979], ["Al", 0.1668, 0.6681, 0.6372], ["Zn", 0.3629, 0.6804, 0.6838], ["Zn", 0.3525, 0.0124, 0.6359], ["O", 0.1001, 0.2503, 0.816], ["O", 0.1589, 0.9244, 0.7647], ["Zn", 0.9819, 0.4968, 0.8899], ["O", 0.8953, 0.2931, 0.7808], ["Zn", 0.877, 0.6919, 0.6847], ["O", 0.381, 0.439, 0.8293], ["Zn", 0.0227, 0.0395, 0.8841], ["Zn", 0.4758, 0.1549, 0.9499], ["O", 0.6884, 0.5414, 0.6641], ["Zn", 0.6209, 0.8228, 0.8754], ["Zn", 0.6385, 0.9987, 0.7011], ["O", 0.0521, 0.8693, 0.7088], ["O", 0.1967, 0.0144, 0.6606], ["O", 0.9293, 0.3776, 0.8554], ["Zn", 0.0121, 0.8412, 0.634], ["Zn", 0.8069, 0.6796, 0.8899], ["Zn", 0.2711, 0.4591, 0.7979], ["O", 0.3464, 0.4886, 0.7608], ["Zn", 0.3453, 0.5076, 0.6331], ["Zn", 0.0288, 0.0071, 0.6831], ["Zn", 0.374, 0.361, 0.7358], ["Zn", 0.5398, 0.1803, 0.7349], ["Zn", 0.8396, 0.0094, 0.6402], ["O", 0.3696, 0.5159, 0.707], ["O", 0.0478, 0.3908, 0.7126], ["O", 0.5094, 0.5021, 0.6121], ["Zn", 0.5014, 0.8361, 0.9458], ["O", 0.5011, 0.5056, 0.964], ["O", 0.4979, 0.6697, 0.6569], ["O", 0.4946, 0.8042, 0.7167], ["O", 0.5767, 0.8949, 0.9082], ["O", 0.2125, 0.6989, 0.7419], ["Zn", 0.9202, 0.2271, 0.7374], ["O", 0.2839, 0.1387, 0.8125], ["O", 0.8402, 0.1687, 0.614], ["O", 0.8332, 0.0083, 0.8631], ["Al", 0.1571, 0.9558, 0.8008], ["Zn", 0.9828, 0.3181, 0.9466], ["Zn", 0.6656, 0.6559, 0.948], ["O", 0.7832, 0.4907, 0.8917], ["Zn", 0.5104, 0.3381, 0.6343], ["Zn", 0.6841, 0.688, 0.6372], ["O", 0.1694, 0.8216, 0.6133]]}, "definitions": "The barrier for holes is the channel's valence edge less the insulator's, and that for electrons is the insulator's conduction edge less the channel's. By our own rule, the glass's valence edge passes over one filled level for every 20 anions, which in oxides usually puts it 0.2 to 0.7 eV under the highest, and with nitrogen can put it further. Its conduction edge passes over up to as many empty levels that are spread over fewer than ten atoms.", "run_times": ["r²SCAN and HSE06 on the channel's crystal (8 atoms): 8 s on 16 vCPUs (Intel Xeon).", "melt, quench and vibrations of the glass with PET-MAD, 6 runs (131 atoms): 2,830 to 7,394 s each on 4 vCPUs (AMD EPYC).", "r²SCAN relaxation of the glass in the DFT code, 6 runs (131 atoms): 247 to 919 s each on 16 vCPUs (AMD EPYC).", "levels of the glass in the DFT code, once with HSE06 and twice with dielectric-dependent PBE0, 6 runs (131 atoms): 426 to 666 s each on 16 vCPUs (AMD EPYC).", "melt and quench of the insulator on the channel with PET-MAD, 10 runs (309 atoms): 797 to 2,002 s each on 16 vCPUs (AMD EPYC, Intel Xeon).", "r²SCAN relaxation of the stack in the DFT code, 10 runs (405 atoms): 226 to 1,114 s each on 16 vCPUs (AMD EPYC, Intel Xeon)."]}